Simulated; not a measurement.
{"formula": "AgV2(PO4)(P2O7)", "space_group": "C2/c", "property": "relaxed structure and formation energy", "method": {"name": "r²SCAN+U (U = 1 eV on V)", "program": "dft", "known_error": "On oxides and halides with a U in our tests, it missed measured formation enthalpies by 0.03 eV per atom and volumes by 1% on average. Its competing phases and elements may have used any of our builds. Put on one zero, their energies agreed within 0.13 meV per atom in nine of ten, but about one magnetic run in fifty ended in another state."}, "notes": ["A learned potential took the relaxation's first steps, and DFT finished it. No distortion of lower symmetry was looked for, except any that an order of spins or orbitals brings, so the crystal may be unstable against one.", "The hull is built from a list of measured and predicted phases of these elements, in the same method. Most of those were relaxed by a learned potential and then loosely by DFT, which in a few left the potential's cell as it was.", "The energies of the metals with a U, and of O₂, F₂ and Cl₂, each have a shift that is fitted to measured formation enthalpies.", "A label such as P1 counts that element's sites, in the structure's order.", "The formation energy is relative to fcc Ag, V's fitted energy, black P (measured enthalpies usually start from red P or else from white P, which lies higher) and O₂'s fitted energy.", "In our tests on oxides, the gap in r²SCAN with a U missed measured ones by 0.5 eV on average, and was about as often too wide as too narrow.", "r²SCAN+U can choose the wrong magnetic order, or give one to a crystal that really has none."], "caution": "Some of these results are doubtful; see the notes after them.", "values": {"formation_energy_eV_per_atom": -2.364, "energy_above_hull_meV_per_atom": 7, "band_gap_eV": 1.35, "gap_is_direct": true, "least_direct_gap_eV": 1.35, "density_g_per_cm3": 4.01, "volume_Å3_per_atom": 11.66, "magnetic_order": "ferromagnetic", "kind_of_order_is_decided_in_this_method": true, "net_moment_μB_per_formula_unit": 4.0, "dimensions_of_bonding": 3, "is_polar": false, "nearest_neighbours_Å": {"P–O": 1.51, "V–O": 1.91, "Ag–O": 2.46}, "neighbours": {"Ag": "6 O (2 at 2.46, 2 at 2.64 and 2 at 2.91 Å) [2 more O at 3.23 Å]", "V": "6 O at 1.91 to 2.11 Å [VO₆ octahedron, uneven bonds, angles 77 to 96°]", "P1 and P2": "4 O at 1.51 to 1.60 Å", "O1": "2 P at 1.60 Å (131° apart)", "O2 and O4": "1 P at 1.51 to 1.55 Å, 1 V at 1.95 to 2.06 Å (P–O–V 128 to 136°) and 1 Ag at 2.46 to 2.64 Å", "O3": "1 P at 1.52 Å and 1 V at 1.91 Å (P–O–V 158°)", "O5": "1 P at 1.51 Å, 1 V at 2.03 Å (P–O–V 129°) and 1 Ag at 2.91 Å", "O6": "1 P at 1.55 Å and 2 V at 2.07 and 2.11 Å"}, "shortest_distances_of_other_pairs_Å": {"V–V": 3.26, "Ag–V": 3.68}, "lowest_mixture_of_other_formulas": [{"formula": "AgVP2O7", "space_group": "P2_1/c", "share_of_atoms": 0.647, "formation_energy_eV_per_atom": -2.261, "structure_is_from": "the Materials Project"}, {"formula": "VPO4", "space_group": "Cmcm", "share_of_atoms": 0.353, "formation_energy_eV_per_atom": -2.574, "structure_is_from": "the Materials Project"}], "energy_above_that_mixture_meV_per_atom": 7}, "structure": {"cell": {"a": 11.586, "b": 8.568, "c": 8.765, "beta": 114.37}, "sites": [["Ag", "4c", 0.25, 0.25, 0], ["V", "8f", 0.1249, 0.2389, 0.5406], ["P", "4e", 0, 0.9581, 0.25], ["P", "8f", 0.1121, 0.438, 0.215], ["O", "4e", 0, 0.5155, 0.25], ["O", "8f", 0.0552, 0.3311, 0.0648], ["O", "8f", 0.0702, 0.0551, 0.4064], ["O", "8f", 0.1004, 0.1477, 0.7283], ["O", "8f", 0.1876, 0.4276, 0.6927], ["O", "8f", 0.1878, 0.344, 0.3762]], "relaxed_in": "r²SCAN+U (U = 1 eV on V)", "before_relaxation": {"source": "a calculated one from the Alexandria database", "space_group": "C2/c", "cell": {"a": 11.81, "b": 8.698, "c": 8.91, "beta": 114.79}, "sites": [["Ag", "4c", 0.25, 0.25, 0], ["V", "8f", 0.1242, 0.2384, 0.5404], ["P", "4e", 0, 0.958, 0.25], ["P", "8f", 0.1112, 0.4366, 0.2153], ["O", "4e", 0, 0.5121, 0.25], ["O", "8f", 0.0544, 0.3301, 0.066], ["O", "8f", 0.0697, 0.0535, 0.4066], ["O", "8f", 0.1002, 0.1469, 0.7301], ["O", "8f", 0.1843, 0.4285, 0.6931], ["O", "8f", 0.1883, 0.3433, 0.3756]]}}, "notes_on_the_results": {"notes": ["Through its 6 O, Ag shares edges with 2 V, and corners with 2 V and 6 P. Through its 6 O, V shares edges with 1 Ag and 1 V, and corners with 1 Ag and 6 P. Through its 4 O, P1 shares corners with 2 Ag and 4 V. Through its 4 O, P2 shares corners with 2 Ag, 4 V and 1 P (P–O–P 131°).", "No other structure of this formula was found to lie lower.", "Occupations of the d shells' natural orbitals, out of 1 for each spin, with U = 1 eV on V: V, majority 0.99 × 2, 0.25, 0.19, 0.15 and minority 0.21, 0.17, 0.10, 0.07, 0.05.", "The electrons with a U may settle in several states, and this is the lowest that a search found in this cell.", "The band gap is direct, at the zone-boundary point k = (1, 0, 0). Both edges of the gap belong to the majority spin. Here k is in the reciprocal axes of the conventional cell."]}, "run_times": {"relaxation_and_ground_state": ["The learned potential PET-OMat, first guess at the structure, which DFT may not use (34 atoms): 10 s on 4 vCPUs (AMD EPYC).", "r²SCAN+U single point, 21 runs (spin-polarised): from 10 s (34 atoms, 18 k-points, light settings) to 3.1 min (34 atoms, 144 k-points) on 16 vCPUs (AMD EPYC), summing to 16 min.", "r²SCAN+U single point (34 atoms, 30 k-points, light settings): 22 s on 4 vCPUs (AMD EPYC).", "r²SCAN+U search for the lowest filling of the orbitals, 2 runs (34 atoms, 9 k-points, spin-polarised, light settings): 32 s to 3.6 min each on 4 vCPUs (AMD EPYC).", "r²SCAN+U relaxation (34 atoms, 30 k-points, spin-polarised, 7 steps): 44 s on 16 vCPUs (Intel Xeon).", "r²SCAN+U single point with band energies, 2 runs (34 atoms, 144 k-points, spin-polarised): 35 s (bands at 5 k-points) and 54 s (bands at 61 k-points) on 16 vCPUs (AMD EPYC).", "Together these used 5.2 vCPU-hours."]}}